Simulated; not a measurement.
{"guest": "Ag", "face": "NiAl(100)", "about": "Ag in place of Al, from the face inwards. That bears on whether it gathers at the face of a growing film of NiAl, or is buried in it. The face was cut from the crystal with a = 2.88 Å, with Al outermost.", "method": "Plane-wave PAW DFT in VASP 6.6.1, with its usual datasets at 450 eV. rev-vdW-DF2 made the structures, from the proposals of the learned potential PET-MAD. RPBE, BEEF-vdW and r²SCAN+rVV10 are single points on those, with all lengths scaled to each one's own lattice. The face is an ideal one, in a small cell with no other defect, and energies are electronic unless they say otherwise. The slab is Al40Ni32, 11.5 Å thick with its lowest 24 atoms held, in a cell of 0.66 nm² by 25 Å. Its k-mesh is 3×3 for structures and 4×4 shifted for energies, which are extrapolated from a Gaussian smearing of 0.2 eV, and have a dipole correction. The slab's runs have no spin, and each state was tested for a magnet from one start in rev-vdW-DF2. Against rev-vdW-DF2's, lengths are +1.3% in RPBE, +0.7% in BEEF-vdW, -0.7% in r²SCAN+rVV10. The guest is counted from solid Ag, and the atom that it replaces from solid Al, which needn't be in equilibrium with this compound.", "search": "One Al atom was replaced in each of 3 of its planes. At each site, PET-MAD relaxed 32 starts up to 1.5 Å off the site, and DFT the lowest one or two that stayed within 2.4 Å of it and left the other atoms on theirs. Any structure in which whole planes of the film had slid was set aside, even if lower, since these values are for the unfaulted film. The guest may be lower between the atoms, on top of the face, or where a neighbour has filled the site, none of which is sought here, and nor is any barrier.", "known_errors": ["Our check against measurements, mostly quoted ones, had only lone atoms in pure metals, with no halogen and only two on a lattice site. It added the interstitials' zero-point energies. For the deepest H's energy against the enthalpy of solution in the bulk, in 14 cases (H), rev-vdW-DF2 was off by a mean 0.11 eV (24% of their mean size), and by 21% in the changes between them, which met our mark. The first figure is 42% in RPBE, 52% in BEEF-vdW and 23% in r²SCAN+rVV10. For the face's state against the deepest, beside the enthalpy of segregation, in 15 cases (C, S, Si and H), rev-vdW-DF2 was off by a mean 0.29 eV (23% of their mean size), and by 56% in the changes between them, which missed our mark. The first figure is 25% in RPBE, 25% in BEEF-vdW and 30% in r²SCAN+rVV10. Those on a lattice site were off by 0.70 eV (50%) and 0.75 eV (79%), against measurements that we had marked beforehand as weak.", "In random samples, the differences between a case's states and tops moved by a mean 0.01 eV (1% of their mean size) and at most 0.10 eV, in 174 cases, with two more k-points each way in rev-vdW-DF2. Lone atoms' formation energies then moved by a mean 0.01 eV (1% of their mean size) and at most 0.14 eV, in 171 cases. The Bader charges' grid wasn't tested.", "Our DFT code, a second code with its own datasets, differed on the energies between states and tops by a mean 0.02 eV (1% of their mean size) and at most 0.14 eV, in 122 cases, and in r²SCAN+rVV10 by a mean 0.02 eV (1% of their mean size) and at most 0.15 eV, in 122 cases. It didn't repeat the formation energies.", "On lattice sites, a larger slab moved those differences in rev-vdW-DF2 by a mean 0.11 eV (13% of their mean size) and at most 0.53 eV, in 18 cases, and the formation energies by a mean 0.09 eV (5% of their mean size) and at most 0.59 eV, in 20 cases.", "Between the atoms, a larger slab moved those differences in rev-vdW-DF2 by a mean 0.08 eV (4% of their mean size) and at most 0.37 eV, in 9 cases, and the formation energies by a mean 0.05 eV (4% of their mean size) and at most 0.20 eV, in 9 cases.", "With three times the starts, on the same potential, 1 of 119 states and 1 of 15 tops were new or over 0.05 eV lower."], "sites": [{"site_under_the_outermost_atoms_Å": 0.0, "the_guest_lies": "in the site", "formation_energy_eV": {"rev-vdW-DF2": 0.1, "RPBE": -0.01, "BEEF-vdW": 0.04, "r²SCAN+rVV10": 0.19, "range": "0.20 eV, of values near zero", "signs": "too near zero to tell"}, "energy_over_that_at_5.7_Å_eV": {"rev-vdW-DF2": -1.58, "RPBE": -1.75, "BEEF-vdW": -1.82, "r²SCAN+rVV10": -1.8, "range": "0.24 eV, 14% of their mean size", "signs": "agree"}, "in_rev-vdW-DF2": {"move_off_the_site_Å": 0.29, "height_over_the_clean_face's_outermost_atoms_Å": 0.29, "nearest_neighbours_Å": {"Ni": [2.69, 2.69, 2.69, 2.69], "Al": [2.83, 2.83, 2.83, 2.83, 3.11]}, "bader_charge_e": -0.4, "largest_move_of_a_film_atom_Å": 0.07, "it_and_its_neighbours_Å": "Ag 0.00 0.00 0.29; Ni 0.00 2.07 -1.42; Ni -2.07 0.00 -1.42; Ni 2.07 0.00 -1.42; Ni 0.00 -2.08 -1.42; Al 1.99 1.99 -0.01; Al -1.99 -1.99 -0.01; Al -1.99 1.99 -0.01; Al 1.99 -1.99 -0.01; Al 0.00 0.00 -2.81"}}, {"site_under_the_outermost_atoms_Å": 2.9, "the_guest_lies": "in the site", "formation_energy_eV": {"rev-vdW-DF2": 1.27, "RPBE": 1.32, "BEEF-vdW": 1.44, "r²SCAN+rVV10": 1.56, "range": "0.29 eV, 21% of their mean size", "signs": "agree"}, "energy_over_that_at_5.7_Å_eV": {"rev-vdW-DF2": -0.41, "RPBE": -0.42, "BEEF-vdW": -0.41, "r²SCAN+rVV10": -0.43, "range": "0.02 eV, 5% of their mean size", "signs": "agree"}, "in_rev-vdW-DF2": {"move_off_the_site_Å": 0.08, "height_over_the_clean_face's_outermost_atoms_Å": -2.78, "nearest_neighbours_Å": {"Ni": [2.64, 2.64, 2.64, 2.64, 2.69, 2.69, 2.69, 2.69], "Al": [2.7, 2.81, 2.81, 2.81, 2.81, 2.9]}, "bader_charge_e": -0.51, "largest_move_of_a_film_atom_Å": 0.24, "it_and_its_neighbours_Å": "Ag 0.00 0.00 -2.78; Ni 0.00 -2.12 -4.36; Ni 0.00 2.12 -4.36; Ni 2.12 0.00 -4.36; Ni -2.12 0.00 -4.36; Ni 0.00 -2.15 -1.16; Ni 0.00 2.15 -1.16; Ni -2.15 0.00 -1.16; Ni 2.15 0.00 -1.16; Al 0.00 0.00 -0.08; Al 1.99 -1.98 -2.82; Al -1.99 1.98 -2.82; Al 1.99 1.99 -2.82; Al -1.99 -1.99 -2.82; Al 0.00 0.00 -5.67"}}, {"site_under_the_outermost_atoms_Å": 5.7, "the_guest_lies": "in the site", "formation_energy_eV": {"rev-vdW-DF2": 1.69, "RPBE": 1.74, "BEEF-vdW": 1.86, "r²SCAN+rVV10": 1.99, "range": "0.30 eV, 16% of their mean size", "signs": "agree"}, "in_rev-vdW-DF2": {"move_off_the_site_Å": 0.04, "height_over_the_clean_face's_outermost_atoms_Å": -5.69, "nearest_neighbours_Å": {"Ni": [2.6, 2.6, 2.6, 2.6, 2.6, 2.6, 2.6, 2.6], "Al": [2.84, 2.84, 2.84, 2.84, 2.84, 2.92]}, "bader_charge_e": -0.44, "largest_move_of_a_film_atom_Å": 0.15, "it_and_its_neighbours_Å": "Ag 0.00 0.00 -5.69; Ni -2.12 0.00 -7.20; Ni 0.00 2.12 -7.20; Ni 0.00 -2.12 -7.20; Ni 2.12 0.00 -7.20; Ni -2.13 0.00 -4.19; Ni 0.00 -2.13 -4.19; Ni 2.13 0.00 -4.19; Ni 0.00 2.13 -4.19; Al 0.00 0.00 -2.85; Al -2.01 -2.01 -5.70; Al -2.01 2.01 -5.70; Al 2.01 -2.01 -5.70; Al 2.01 2.01 -5.70; Al 0.00 0.00 -8.60"}}], "doubts": ["Some of these results are doubtful; see the notes after them."], "notes_on_the_results": {"doubts": ["The clean slab may be a magnet, as its test with spin gave no usable energy."]}, "run_times": ["rev-vdW-DF2 single points on a crystal at several volumes in VASP, 3 runs (1 to 2 atoms): 347 to 381 s each on 16 vCPUs (AMD EPYC).", "RPBE single points on a crystal at several volumes in VASP, 3 runs (1 to 2 atoms): 19 to 28 s each on 16 vCPUs (AMD EPYC).", "BEEF-vdW single points on a crystal at several volumes in VASP, 3 runs (1 to 2 atoms): 347 to 414 s each on 16 vCPUs (AMD EPYC).", "r²SCAN+rVV10 single points on a crystal at several volumes in VASP, 3 runs (1 to 2 atoms): 86 to 118 s each on 16 vCPUs (AMD EPYC).", "a search with the learned potential PET-MAD, 4 runs (72 atoms): 48 to 78 s each on 16 vCPUs (AMD EPYC, Intel Xeon).", "rev-vdW-DF2 relaxation of a slab in VASP, with the learned potential PET-MAD choosing the steps, 5 runs (72 atoms): 341 to 867 s each on 16 vCPUs (AMD EPYC, Intel Xeon).", "rev-vdW-DF2 single point on a slab in VASP, with Bader's charges by critic2, 4 runs (72 atoms): 456 to 633 s each on 16 vCPUs (AMD EPYC, Intel Xeon).", "RPBE, BEEF-vdW and r²SCAN+rVV10 single points on a slab in VASP, 4 runs (72 atoms): 1,991 to 2,480 s each on 16 vCPUs (AMD EPYC, Intel Xeon).", "rev-vdW-DF2 test for spin in VASP, 4 runs (72 atoms): 4,047 to 6,517 s each on 16 vCPUs (AMD EPYC, Intel Xeon)."]}